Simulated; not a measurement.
{"formula": "RhF4", "space_group": "Cmmm", "property": "effective masses", "method": {"name": "r²SCAN+rVV10 without spin–orbit coupling or phonons, as the bare bands' conductivity masses, averaged over each edge's carriers at 300 K", "program": "The DFT code and BoltzTraP2 26.3.1"}, "notes": ["A carrier's mass is the harmonic mean over directions.", "The distance to the next band is the least at one k-point, among the states within 0.1 eV of the edge.", "The moments are held in their order, which a real crystal may have lost at 300 K. Another order, even of nearly the same energy, can halve or double a heavy mass.", "Values are capped at 50 mₑ. A heavier mass is only rough, and the interpolation's noise can make it far too light.", "The remaining notes are on the crystal's structure and ground state.", "Without a U, the gap in r²SCAN+rVV10 of a compound with moments on an open d shell can be several times too narrow.", "r²SCAN+rVV10 can choose the wrong magnetic order, or give one to a crystal that really has none."], "caution": "Some of these results are doubtful; see the notes after them.", "values": {"electron_mass_mₑ": 33, "electron_masses_by_direction_mₑ": {"along b": 23, "along c": 27, "along a": "over 50"}, "electron_density_of_states_mass_mₑ": 22, "effective_density_of_conduction_states_at_300_K_per_cm3": 2.6e+21, "distance_to_the_next_conduction_band_of_its_spin_eV": 0.73, "hole_mass_mₑ": 5.0, "hole_masses_by_direction_mₑ": {"along b": 3.6, "along a": 5.7, "along c": 6.9}, "hole_density_of_states_mass_mₑ": 4.5, "effective_density_of_valence_states_at_300_K_per_cm3": 2.4e+20, "distance_to_the_next_valence_band_of_its_spin_eV": 0.32}, "structure": {"cell": {"a": 5.705, "b": 7.029, "c": 3.063}, "sites": [["Rh", "2a", 0, 0, 0], ["F", "4h", 0.2175, 0, 0.5], ["F", "4i", 0, 0.2644, 0]], "relaxed_in": "r²SCAN+rVV10", "starting_structure": "a calculated one from the Open Quantum Materials Database"}, "ground_state": {"method": "r²SCAN+rVV10", "program": "dft", "energy_above_hull_meV_per_atom": 63, "magnetic_order": "antiferromagnetic"}, "notes_on_the_results": {"notes": ["Electrons: 22.6 mₑ along b, 26.6 along c and 110 along a, with a harmonic mean of 33.1. Their density-of-states mass, with all bands and valleys, is 21.8 mₑ. At the edge's own wavevector, the next band of its spin lies 1.18 eV higher. Among the states within 0.1 eV of the edge, that vertical distance falls to about 0.73 eV.", "The gap of these bands, 0.21 eV, is well under HSE06's, 1.98, so their edges may be other states than the real ones, or have other shapes.", "The magnetic cell is twice as large as the crystal's primitive cell. That folds the bands, so the next band can be the same one, brought from another wavevector.", "The remaining notes are on the crystal's structure and ground state.", "The crystal lies 63 meV per atom above another structure of this formula, one built by analogy with a form of IrF₄, in space group Fdd2.", "The ground state leaves out spin–orbit coupling, which is strong on Rh, and can change or remove the moments, and with them the order and any gap."], "on_the_method": {"known_error": "We have no test on magnets or on bands as narrow as its electrons' and holes', whose masses depend strongly on the functional, and whose real carriers often hop as small polarons."}}, "run_times": {"this_property": ["r²SCAN+rVV10 single point with band energies, 4 runs (10 atoms, 768 k-points, spin-polarised): from 7 s (bands at 83 k-points) to 22 s (bands at 320 k-points) on 16 vCPUs, summing to 50 s.", "BoltzTraP2, band interpolation and Boltzmann transport (10 atoms, 6 bands, 135 irreducible k-points): 7 s on 4 vCPUs (AMD EPYC).", "Together these used 14 vCPU-minutes."]}}